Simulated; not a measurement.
{"formula": "Ba2GdAmO6", "space_group": "Fm-3m", "property": "Mössbauer parameters", "of": {"nucleus": "155Gd"}, "method": {"name": "r²SCAN", "program": "dft", "known_error": "In our tests its isomer shifts missed 17 measured ones by 0.02 mm/s on average, of a range of 0.7."}, "notes": ["The parameters are for atoms at rest. Velocities are for the γ ray of 86.5 keV. The coupling is eQVzz, for the ground level's tabulated quadrupole moment Q of +1270 mb (Stone, IAEA, INDC(NDS)-0833, 2021).", "The isomer shift is against a source in SmPd₃, from the density at the nucleus by a straight line that is fitted to the measured shifts of 17 sites. Thirteen of those sites are in closely related silicides, and none is in an oxide. In our tests on three metals, Vzz was 0.4 to 1.6 times the measured one.", "Spin–orbit coupling is left out, which can move the gradients at and beside Gd and Am. In our tests it moved some heavy elements' by next to nothing, and Bi's in Bi₂Se₃ by over half.", "The gradients are those of the magnetic state, whose order, uneven filling of the orbitals or slight distortion can give a site a gradient or an asymmetry that the structure's symmetry forbids.", "The remaining notes are on the crystal's structure and ground state.", "Nearly all the compounds of Am from which the hull is built are copies of like elements' compounds, so a missing competing phase is likelier than usual.", "A partly filled 5f shell has several states in r²SCAN, and a calculation can end in one that is up to 0.1 eV per atom above the lowest, with another gap and another ranking of the magnetic orders. In our tests against measurement, r²SCAN bound trivalent americium too weakly, by about 0.8 eV for each Am atom, and tetravalent by 0.4. So it can make americium divalent where it really isn't.", "r²SCAN puts the filled 5f levels of americium too high and the empty ones too low, so the real gap may be much wider than r²SCAN's, as it was by 1.5 to 2 eV in our tests of three dioxides.", "With spin–orbit coupling a gap in r²SCAN is usually too narrow, so it needn't be nearer the real one than the gap without.", "r²SCAN can choose the wrong magnetic order, or give one to a crystal that really has none."], "caution": "The crystal's structure or ground state is in some doubt; see the notes after the results.", "values": {"sites": {"Gd": {"isomer_shift_mm_per_s": 0.41, "quadrupole_coupling_mm_per_s": -0.01, "Vzz_1e21_V_per_m2": -0.014, "asymmetry": 0, "Vzz_axis": "along ⟨111⟩"}}}, "structure": {"cell": {"a": 8.731}, "sites": [["Ba", "8c", 0.25, 0.25, 0.25], ["Gd", "4a", 0, 0, 0], ["Am", "4b", 0.5, 0.5, 0.5], ["O", "24e", 0.2575, 0, 0]], "relaxed_in": "r²SCAN", "starting_structure": "a guess, made by putting other elements into another crystal's structure, with its cell estimated from like compounds, by learned potentials and a fit to DFT's volumes"}, "ground_state": {"method": "r²SCAN", "program": "dft", "energy_above_hull_meV_per_atom": 0, "magnetic_order": "antiferromagnetic"}, "notes_on_the_results": {"notes": ["No hyperfine field is given, since in our tests at Eu and Gd its contact part was 3 to 8 times the whole measured field.", "The structure's symmetry would allow no gradient at Gd, but the magnetic order, or a distortion too slight to be shown, breaks that symmetry.", "The remaining notes are on the crystal's structure and ground state.", "The ground state's moments on americium are the spins alone, without the orbital moments that spin–orbit coupling brings. The real moments on americium, and their order, may be quite different, or they may vanish."]}, "run_times": {"this_property": ["r²SCAN single point with electric field gradients (20 atoms, 108 k-points, spin-polarised): 12 s on 16 vCPUs (AMD EPYC)."]}}